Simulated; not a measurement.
{"formula": "LiTlPu2O8", "space_group": "Cmmm", "property": "magnetic ground state among collinear orders", "method": {"name": "r²SCAN", "program": "dft", "known_error": "On compounds of Ce, Yb and the actinides in our tests, it told rightly whether a magnet has a net moment or is an antiferromagnet in 29 of 41, and gave moments to 30 of 43 that have no magnetic order."}, "notes": ["The moments are spins alone, and a site's is that within a sphere whose radius is about 0.4 of its atom's shortest bond.", "A label such as O1 counts that element's sites, in the structure's order.", "The values with spin–orbit coupling rest on a further run, with no atom moved and the spins started along c. All the others leave it out. A small change in an actinide's spin doesn't show that the coupling matters little.", "A partly filled 5f shell has several states in r²SCAN, and a calculation can end in one that is up to 0.1 eV per atom above the lowest, with another gap and another ranking of the magnetic orders.", "The moments on plutonium are the spins alone, without the orbital moment, which opposes the spin and is usually as large or larger. The real moments on plutonium, and their order, may be quite different, or they may vanish.", "r²SCAN puts the filled 5f levels of plutonium too high and the empty ones too low, so the real gap may be much wider than r²SCAN's, as it was by 1.5 to 2 eV in our tests of three dioxides."], "caution": "Some of these results are doubtful; see the notes after them.", "structure": {"cell": {"a": 6.715, "b": 6.672, "c": 7.175}, "sites": [["Li", "2a", 0, 0, 0], ["Tl", "2d", 0, 0, 0.5], ["Pu", "4l", 0, 0.5, 0.2359], ["O", "4i", 0, 0.3081, 0], ["O", "4j", 0, 0.3056, 0.5], ["O", "8o", 0.2235, 0, 0.2365]], "relaxed_in": "r²SCAN", "starting_structure": "a calculated one from the Alexandria database"}, "values": {"magnetic_order": "antiferromagnetic", "kind_of_order_is_decided_in_this_method": false, "net_moment_μB_per_formula_unit": 0.0, "site_moments_μB": {"Pu": [1.87, -1.87], "O1": [0.11, -0.11], "O2": [0.04, -0.04], "O3": [0.11, -0.11]}, "with_spin_orbit": {"sizes_of_spin_moments_μB": {"Pu": 1.71}}, "without_it_on_the_same_k_points": {"sizes_of_spin_moments_μB": {"Pu": 1.87}}, "list_of_orders_from_another_structure_or_filling": [{"order": "the ground state's order (spins opposed in none of the Pu–Pu pairs at 3.37 Å, none at 3.74 Å, half at 4.75 Å and all at 6.72 Å)", "energy_meV_per_magnetic_atom": -40}, {"order": "spins opposed in none of the Pu–Pu pairs at 3.37 Å, all at 3.74 Å, half at 4.75 Å and all at 6.72 Å", "energy_meV_per_magnetic_atom": -27}, {"order": "spins opposed in none of the Pu–Pu pairs at 3.37 Å, none at 3.74 Å, half at 4.75 Å and half at 6.72 Å", "energy_meV_per_magnetic_atom": -0.1}, {"order": "parallel spins", "energy_meV_per_magnetic_atom": 0}, {"order": "spins opposed in all of the Pu–Pu pairs at 3.37 Å, none at 3.74 Å, half at 4.75 Å and all at 6.72 Å", "energy_meV_per_magnetic_atom": 17.2}]}, "ground_state": {"method": "r²SCAN", "program": "dft", "energy_above_hull_meV_per_atom": 69}, "notes_on_the_results": {"notes": ["By their coarse meshes of k-points, the list's energies can be several meV off.", "The magnetic order is undecided, since the lowest states are too close to rank with confidence. One of them has a net moment of 4.0 μB per formula unit, and the values are for another. Spins are parallel out to 3.79 Å, and opposed in half of the Pu–Pu pairs at 4.73 Å and in half at 5.82 Å. The spins form alternating (110) layers, 4.7 Å apart.", "This is the lowest state found from 15 collinear starts. The list's distances and energies, per Pu, are from rougher runs with fewer k-points, on the structure to which parallel spins first relaxed. With the two compared states relaxed and with the full k-points, this state lies 0.3 meV per Pu below parallel spins. The gap depends on the order: in r²SCAN and on the same k-points, another state, with a net moment of 4.0 μB per formula unit, has a gap that is 0.10 eV narrower. The list leaves out further states, from +3.0 up. In the list, the states at −0.1 and 0 are metals.", "Parallel spins gain 51 meV per Pu by a distortion that changes the crystal's symmetry, to which an opposed order led, and the comparison allows for that. Much of that gain may come from another filling of the f orbitals, and not from the atoms' moves.", "In its magnetic order, a distortion strains the crystal by up to 1.0% and shifts atoms by up to 0.08 Å, which is averaged out in the structure that is given.", "The list is from before parallel spins gained 51 meV per Pu, so its differences hold much of that gain, and aren't couplings of the spins."]}}